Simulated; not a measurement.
{"formula": "ZrMnNi4", "space_group": "F-43m", "property": "relaxed structure and formation energy", "method": {"name": "r²SCAN", "program": "dft", "known_error": "On magnetic metals in our tests, it missed measured formation enthalpies by 0.08 eV per atom and volumes by 2% on average. Its competing phases and elements may have used one too. Put on one zero, their energies agreed within 0.13 meV per atom in nine of ten, but about one magnetic run in fifty ended in another state."}, "notes": ["A learned potential took the relaxation's first steps, and DFT finished it. No distortion of lower symmetry was looked for, except any that an order of spins or orbitals brings, so the crystal may be unstable against one.", "The hull is built from a list of measured and predicted phases of these elements, in the same method. Most of those were relaxed by a learned potential and then loosely by DFT, which in a few left the potential's cell as it was.", "In our tests the cohesive energies of 22 transition metals missed by 0.4 eV per atom on average, and a compound carries its elements' errors in proportion.", "The states at the Fermi level are averaged over about 0.1 eV.", "Our list of phases has no other structure of this formula, so none was compared.", "r²SCAN can give a metal moments that are too large, or that the real one lacks, and can choose the wrong order."], "values": {"formation_energy_eV_per_atom": -0.396, "energy_above_hull_meV_per_atom": 0, "cohesive_energy_eV_per_atom": 4.98, "band_gap_eV": 0.0, "states_at_fermi_level_per_eV_per_atom": 0.62, "unenhanced_sommerfeld_coefficient_mJ_per_K2_per_mol_of_atoms": 1.46, "density_g_per_cm3": 8.24, "volume_Å3_per_atom": 12.79, "magnetic_order": "ferromagnetic", "kind_of_order_is_decided_in_this_method": true, "net_moment_μB_per_formula_unit": 5.11, "dimensions_of_bonding": 3, "is_polar": false, "nearest_neighbours_Å": {"Ni–Ni": 2.37, "Mn–Ni": 2.79, "Zr–Ni": 2.8}, "neighbours": {"Zr": "12 Ni at 2.80 Å and 4 Mn at 2.92 Å", "Mn": "12 Ni at 2.79 Å and 4 Zr at 2.92 Å", "Ni": "6 Ni (3 at 2.37 and 3 at 2.40 Å), 3 Mn at 2.79 Å and 3 Zr at 2.80 Å [icosahedron]"}, "lowest_mixture_of_other_formulas": [{"formula": "ZrNi3", "space_group": "P6_3/mmc", "share_of_atoms": 0.667, "formation_energy_eV_per_atom": -0.441, "structure_is_from": "the Materials Project"}, {"formula": "MnNi", "space_group": "Pm-3m", "share_of_atoms": 0.333, "formation_energy_eV_per_atom": -0.292, "structure_is_from": "the Materials Project"}], "energy_above_that_mixture_meV_per_atom": -4}, "structure": {"cell": {"a": 6.745}, "sites": [["Zr", "4a", 0, 0, 0], ["Mn", "4c", 0.25, 0.25, 0.25], ["Ni", "16e", 0.6241, 0.6241, 0.6241]], "relaxed_in": "r²SCAN", "before_relaxation": {"source": "a calculated one from the Alexandria database", "space_group": "F-43m", "cell": {"a": 6.795}, "sites": [["Zr", "4a", 0, 0, 0], ["Mn", "4c", 0.25, 0.25, 0.25], ["Ni", "16e", 0.6242, 0.6242, 0.6242]]}}, "notes_on_the_results": {"notes": ["The formation energy is relative to ω-Zr (lower in r²SCAN than its usual form), antiferromagnetic δ-Mn (lower in r²SCAN than its usual form) and ferromagnetic fcc Ni."]}, "run_times": {"relaxation_and_ground_state": ["The learned potential PET-OMat, first guess at the structure, which DFT may not use (6 atoms): 9 s on 4 vCPUs (AMD EPYC).", "r²SCAN single point, 5 runs (spin-polarised): from 9 s (6 atoms, 5×5×5 k-mesh) to 38 s (12 atoms, 256 k-points, light settings) on 4 vCPUs (AMD EPYC), summing to 85 s.", "r²SCAN single point, 4 runs (spin-polarised): from 18 s (24 atoms, 128 k-points, light settings) to 51 s (24 atoms, 392 k-points) on 16 vCPUs (AMD EPYC), summing to 2.0 min.", "r²SCAN relaxation (6 atoms, 8×8×8 k-mesh, spin-polarised, 5 steps): 17 s on 4 vCPUs (AMD EPYC).", "r²SCAN relaxation, 2 runs (spin-polarised, 4 steps): 16 s (12 atoms, 256 k-points) and 58 s (24 atoms, 128 k-points) on 16 vCPUs (AMD EPYC).", "r²SCAN single point (6 atoms, 8×8×8 k-mesh, spin-polarised, light settings): 25 s on 4 vCPUs (AMD EPYC).", "r²SCAN single point with band energies (6 atoms, 11×11×11 k-mesh, bands at 108 k-points, spin-polarised): 38 s on 4 vCPUs (AMD EPYC).", "Together these used 64 vCPU-minutes."]}}